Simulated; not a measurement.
{"formula": "Ru7B3", "space_group": "P6_3mc", "property": "relaxed structure and formation energy", "method": {"name": "r²SCAN", "program": "dft", "known_error": "On alloys and other crystals with few anions or none in our tests, it missed measured formation enthalpies by 0.05 eV per atom and volumes by 1.5% on average."}, "notes": ["A learned potential took the relaxation's first steps, and DFT finished it. No distortion of lower symmetry was looked for, except any that an order of spins or orbitals brings, so the crystal may be unstable against one.", "The hull is built from a list of measured and predicted phases of these elements, in the same method. Most of those were relaxed by a learned potential and then loosely by DFT, which in a few left the potential's cell as it was.", "In our tests the cohesive energies of 22 transition metals missed by 0.4 eV per atom on average, and a compound carries its elements' errors in proportion.", "The states at the Fermi level are averaged over about 0.1 eV.", "A label such as Ru1 counts that element's sites, in the structure's order.", "The formation energy is relative to hcp Ru and α-rhombohedral B.", "Our list of phases has no other structure of this formula, so none was compared."], "structure": {"cell": {"a": 7.461, "c": 4.702}, "sites": [["Ru", "2b", "1/3", "2/3", 0], ["Ru", "6c", 0.1215, 0.8785, 0.1711], ["Ru", "6c", 0.457, 0.543, 0.4979], ["B", "6c", 0.1897, 0.8103, 0.7604]], "relaxed_in": "r²SCAN", "before_relaxation": {"source": "a measured one from the Crystallography Open Database", "space_group": "P6_3mc", "cell": {"a": 7.467, "c": 4.71}, "sites": [["Ru", "2b", "1/3", "2/3", 0], ["Ru", "6c", 0.1219, 0.8781, 0.182], ["Ru", "6c", 0.4563, 0.5437, 0.5], ["B", "6c", 0.187, 0.813, 0.762]]}}, "values": {"formation_energy_eV_per_atom": -0.141, "energy_above_hull_meV_per_atom": 72, "cohesive_energy_eV_per_atom": 6.41, "band_gap_eV": 0.0, "states_at_fermi_level_per_eV_per_atom": 0.81, "unenhanced_sommerfeld_coefficient_mJ_per_K2_per_mol_of_atoms": 1.91, "density_g_per_cm3": 10.84, "volume_Å3_per_atom": 11.34, "magnetic_order": "none", "dimensions_of_bonding": 3, "is_polar": true, "nearest_neighbours_Å": {"Ru–B": 2.12}, "neighbours": {"Ru1": "3 B at 2.17 Å and 12 Ru (3 at 2.71, 3 at 2.83 and 6 at 2.85 Å)", "Ru2": "3 B (1 at 2.12 and 2 at 2.19 Å) and 11 Ru at 2.72 to 2.85 Å [1 more B at 2.91 Å]", "Ru3": "4 B (2 at 2.13 and 2 at 2.65 Å, the nearest two 98° apart) and 11 Ru at 2.60 to 2.85 Å", "B": "8 Ru (6 at 2.12 to 2.19 and 2 at 2.65 Å)"}, "lowest_mixture_of_other_formulas": [{"formula": "RuB", "space_group": "P-6m2", "share_of_atoms": 0.6, "formation_energy_eV_per_atom": -0.356, "structure_is_by_analogy": true}, {"formula": "Ru", "share_of_atoms": 0.4}], "energy_above_that_mixture_meV_per_atom": 72}, "measured": ["Measured at an unlisted temperature: a = 7.467 Å and c = 4.710 Å (Acta Chemica Scandinavica, 1959; COD 1510953). The relaxed volume is 0.3% smaller. In the measured cell, the relaxed fractional coordinates put every atom within 0.04 Å of its measured place.", "The measured electron–phonon coupling is 0.48, by McMillan's formula from the critical temperature, on a polycrystal (Fang et al., arXiv:0811.2252, 2008).", "The measured superconducting critical temperature is 2.6 K, from the bulk magnetisation, on a single crystal (Datta et al., Scientific Reports, 2021).", "Another published value of the superconducting critical temperature is 3.3 K, by resistivity and AC susceptibility, on a polycrystal (Fang et al., arXiv:0811.2252, 2008).", "Measured: density 10.789 g/cm³ (X-ray).", "Measured: volume 11.37 Å³/atom (diffraction)."], "notes_on_the_results": {"notes": ["The relaxed crystal is itself among the listed phases, one from the Materials Project, and the Materials Project or the COD lists a sample in its space group.", "No lower state came from starting with parallel or opposed spins."]}, "run_times": {"relaxation_and_ground_state": ["r²SCAN single point, 6 runs (20 atoms): from 24 s (288 k-points, light settings) to 4.6 min (200 k-points, spin-polarised, light settings) on 4 vCPUs, summing to 12 min.", "r²SCAN single point, 5 runs: from 23 s (20 atoms, 539 k-points) to 6.4 min (40 atoms, 144 k-points, spin-polarised, light settings) on 16 vCPUs (AMD EPYC), summing to 17 min.", "r²SCAN relaxation (20 atoms, 200 k-points, 6 steps): 90 s on 16 vCPUs (AMD EPYC).", "r²SCAN single point with band energies (20 atoms, 243 k-points, bands at 108 k-points): 65 s on 16 vCPUs (AMD EPYC).", "Together these used 5.9 vCPU-hours."]}}